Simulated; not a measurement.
{"material": "amorphous Al₀.₈Nb₀.₂O₁.₇ on Si", "family": "amorphous insulators on silicon, germanium and other cubic channels", "design": {"channel": "Si", "host": "Al", "guest": "Nb", "share": 0.2, "nitrogen": 0}, "what": "one cell of amorphous Al₀.₈Nb₀.₂O₁.₇", "formula": "Al35Nb9O75", "method": "Quenched from the melt with the learned potential PET-MAD, which also gave the vibrations, and relaxed with its cell in r²SCAN (our DFT code). The gap with vibrations is from one snapshot, so its difference from the gap at rest is noisy. A gap is at Γ. It passes over one filled level for every 20 anions, and up to as many empty ones that are spread over fewer than ten atoms. Our DFT code is version 0.2.0, and VASP is version 6.6.1, in our patched build r10. PET-MAD gives forces in two ways, as the gradient of its energy and by a quicker direct prediction, which needn't agree with it. This cell was quenched with the gradient, and the glasses in the method's own check against measurements with the direct forces. The optical permittivity is from r²SCAN in VASP.", "check_against_measurements": {"summary": "This method failed its check, against internal photoemission from one group on 12 channels and photoemission from seven groups on silicon. Between channels, a change in the insulator's conduction edge over the channel's valence edge was 0.68 eV off (root mean square), where 0.5 was allowed and predicting no change gives 0.70. A change of insulator was 0.69 eV off for electrons, against 0.64, and 0.87 for holes, against 0.92. Without silica, both were about twice as far off as predicting no change. Against internal photoemission, the conduction edges of insulators other than silica lay 0.5 eV too low on silicon, on average, and 0.5 eV too high on germanium. Barriers for holes were 0.7 eV too high on average, and Al₂O₃'s and HfO₂'s on silicon 0.9 to 2.3 eV too high. Nine of the alloy channels weren't compared, SiGe among them. The channel's gap, which the barrier for electrons subtracts, is unchecked, as are the density, the permittivity and the bonds.", "properties": {}}, "caveats": ["By our own rule, a cell is partly crystallised if its cations' strongest Bragg peak is over half a perfect crystal's. Glassy ones have 0.15 to 0.4 of it, and some lie between.", "The hybrid's gaps of these glasses can miss those of real films by about 2 eV either way. Silica's is 9.9 eV against a measured 8.9 (Afanas'ev and Stesmans, 2000)."], "quench_ps": 14.4, "partly_crystallised": false, "density_g_cm3": 2.934, "optical_permittivity_zz": 2.731, "gap_ev": {"r2scan": 4.249, "hse06": 5.421, "dielectric_dependent_pbe0": 7.356, "dielectric_dependent_pbe0_with_vibrations": 6.859}, "cations": {"Al": {"anions_around": 4.486, "median_bond_angstrom": 1.8}, "Nb": {"anions_around": 5.0, "median_bond_angstrom": 1.885}}, "largest_force_left_ev_angstrom": 0.05, "structure_from_learned_potential": {"lattice_angstrom": [[12.023, 0.0, 0.0], [0.0, 12.023, 0.0], [0.0, 0.0, 12.023]], "sites_fractional": [["O", 0.6456, 0.2781, 0.8874], ["O", 0.8451, 0.4442, 0.8381], ["O", 0.4975, 0.8785, 0.7701], ["O", 0.6243, 0.5016, 0.4908], ["O", 0.8279, 0.3526, 0.0303], ["O", 0.7685, 0.0119, 0.2398], ["O", 0.2495, 0.3823, 0.8723], ["Nb", 0.1232, 0.2157, 0.622], ["O", 0.6584, 0.5061, 0.9101], ["O", 0.2133, 0.3348, 0.6405], ["O", 0.288, 0.5454, 0.7049], ["O", 0.5865, 0.5738, 0.2837], ["O", 0.164, 0.1649, 0.8116], ["O", 0.6401, 0.9749, 0.4235], ["Al", 0.2105, 0.4354, 0.7453], ["O", 0.2395, 0.5192, 0.0806], ["Al", 0.4243, 0.5872, 0.7587], ["Al", 0.6134, 0.4415, 0.6239], ["O", 0.9973, 0.8075, 0.9271], ["Nb", 0.0393, 0.067, 0.1201], ["O", 0.8528, 0.8923, 0.4238], ["Al", 0.5082, 0.5086, 0.3993], ["Nb", 0.3803, 0.2674, 0.3829], ["Al", 0.3723, 0.0615, 0.5946], ["Al", 0.7367, 0.3829, 0.9262], ["O", 0.138, 0.1218, 0.2261], ["Al", 0.78, 0.0052, 0.3881], ["O", 0.9846, 0.2052, 0.6961], ["O", 0.4181, 0.8732, 0.0587], ["Al", 0.0417, 0.8219, 0.0667], ["Al", 0.0601, 0.6084, 0.4252], ["Al", 0.7535, 0.5546, 0.8008], ["O", 0.6512, 0.8766, 0.0959], ["O", 0.3278, 0.9531, 0.6931], ["Nb", 0.5091, 0.92, 0.3809], ["O", 0.7828, 0.6398, 0.4168], ["Al", 0.7976, 0.0113, 0.8668], ["O", 0.366, 0.5582, 0.4639], ["O", 0.6254, 0.2945, 0.6597], ["O", 0.9375, 0.9128, 0.125], ["Al", 0.4394, 0.0061, 0.8158], ["O", 0.1073, 0.9425, 0.7567], ["Al", 0.0307, 0.5834, 0.6436], ["O", 0.8166, 0.1329, 0.4474], ["O", 0.3742, 0.2213, 0.2304], ["Al", 0.5275, 0.5673, 0.9559], ["O", 0.7381, 0.1036, 0.765], ["O", 0.0013, 0.7209, 0.3672], ["O", 0.7385, 0.2585, 0.2064], ["Al", 0.1805, 0.2661, 0.9332], ["Al", 0.4557, 0.1056, 0.1742], ["O", 0.3892, 0.1522, 0.4832], ["Al", 0.0015, 0.932, 0.8434], ["Al", 0.5245, 0.8013, 0.1247], ["O", 0.0345, 0.3069, 0.902], ["O", 0.309, 0.0012, 0.8886], ["O", 0.9609, 0.6713, 0.728], ["O", 0.4657, 0.11, 0.7049], ["Al", 0.4171, 0.8451, 0.6526], ["O", 0.129, 0.15, 0.0205], ["O", 0.2693, 0.2997, 0.0499], ["Al", 0.7482, 0.1262, 0.1427], ["Al", 0.491, 0.5443, 0.1724], ["O", 0.5162, 0.8056, 0.2765], ["O", 0.8685, 0.8967, 0.7923], ["O", 0.1515, 0.9232, 0.0618], ["O", 0.0326, 0.5365, 0.9651], ["Al", 0.278, 0.4998, 0.3542], ["Al", 0.7259, 0.6201, 0.2826], ["O", 0.1481, 0.6228, 0.5515], ["O", 0.26, 0.3576, 0.3965], ["O", 0.9143, 0.1461, 0.1359], ["O", 0.9275, 0.301, 0.3115], ["O", 0.68, 0.9148, 0.8858], ["Nb", 0.6376, 0.7905, 0.7928], ["O", 0.9488, 0.0616, 0.8952], ["Al", 0.9009, 0.754, 0.823], ["O", 0.148, 0.5493, 0.3239], ["Al", 0.2987, 0.9511, 0.0281], ["O", 0.5879, 0.097, 0.1211], ["O", 0.0671, 0.4741, 0.7399], ["Nb", 0.8969, 0.2622, 0.4514], ["O", 0.3927, 0.5443, 0.8982], ["O", 0.785, 0.7543, 0.2415], ["O", 0.7705, 0.6924, 0.8468], ["Nb", 0.091, 0.5457, 0.1087], ["O", 0.5032, 0.4875, 0.6962], ["Al", 0.0128, 0.1778, 0.8357], ["O", 0.7382, 0.5245, 0.6603], ["O", 0.5293, 0.6587, 0.0817], ["Al", 0.2937, 0.6141, 0.578], ["O", 0.7573, 0.0615, 0.0058], ["Al", 0.62, 0.0014, 0.0037], ["O", 0.0524, 0.2365, 0.487], ["O", 0.3879, 0.707, 0.6458], ["O", 0.9533, 0.5483, 0.5228], ["O", 0.4974, 0.3571, 0.4036], ["O", 0.6618, 0.7897, 0.651], ["O", 0.5376, 0.0731, 0.8996], ["O", 0.4754, 0.4553, 0.0577], ["Al", 0.9891, 0.4421, 0.8642], ["Al", 0.3322, 0.4399, 0.9937], ["Al", 0.8675, 0.7608, 0.3776], ["Al", 0.7875, 0.8834, 0.1668], ["O", 0.3956, 0.5036, 0.2711], ["Al", 0.2188, 0.0252, 0.7685], ["O", 0.3344, 0.0734, 0.0997], ["O", 0.2239, 0.0971, 0.6176], ["Nb", 0.6109, 0.1868, 0.769], ["O", 0.7877, 0.5049, 0.2174], ["O", 0.0632, 0.6964, 0.1302], ["O", 0.5394, 0.6694, 0.8338], ["Nb", 0.848, 0.3693, 0.1818], ["Al", 0.2476, 0.1855, 0.1391], ["O", 0.0036, 0.4285, 0.1622], ["O", 0.4297, 0.9207, 0.5231], ["Al", 0.7931, 0.5293, 0.5177], ["O", 0.4482, 0.0275, 0.2973], ["O", 0.8146, 0.3798, 0.5008]]}, "structure_after_r2scan": {"lattice_angstrom": [[11.141, -0.393, -0.329], [-0.393, 12.155, 0.094], [-0.329, 0.094, 12.48]], "sites_fractional": [["O", 0.5874, 0.3027, 0.8809], ["O", 0.8183, 0.4154, 0.8439], ["O", 0.531, 0.8921, 0.7765], ["O", 0.6293, 0.5144, 0.4953], ["O", 0.767, 0.3284, 0.063], ["O", 0.7935, 0.0093, 0.2548], ["O", 0.2653, 0.3793, 0.8606], ["Nb", 0.1016, 0.1951, 0.6087], ["O", 0.6724, 0.5221, 0.936], ["O", 0.2106, 0.3126, 0.632], ["O", 0.3402, 0.5059, 0.6855], ["O", 0.5993, 0.5652, 0.2785], ["O", 0.1832, 0.1643, 0.8125], ["O", 0.6205, 0.9658, 0.4018], ["Al", 0.2265, 0.4146, 0.7292], ["O", 0.2477, 0.5364, 0.0499], ["Al", 0.456, 0.5965, 0.7652], ["Al", 0.6298, 0.4517, 0.6202], ["O", 0.9726, 0.8167, 0.9114], ["Nb", 0.024, 0.0721, 0.1057], ["O", 0.8484, 0.8877, 0.4438], ["Al", 0.5159, 0.504, 0.3911], ["Nb", 0.3689, 0.2605, 0.3968], ["Al", 0.3533, 0.0435, 0.6014], ["Al", 0.7085, 0.3846, 0.9459], ["O", 0.138, 0.12, 0.2092], ["Al", 0.7788, 0.9975, 0.3965], ["O", 0.9735, 0.1887, 0.6934], ["O", 0.4334, 0.907, 0.0731], ["Al", 0.0313, 0.8278, 0.0446], ["Al", 0.0756, 0.6184, 0.4314], ["Al", 0.7339, 0.5353, 0.794], ["O", 0.648, 0.8753, 0.115], ["O", 0.3285, 0.9369, 0.706], ["Nb", 0.4721, 0.9072, 0.3841], ["O", 0.8005, 0.637, 0.413], ["Al", 0.7356, 0.0592, 0.9072], ["O", 0.3853, 0.5551, 0.4583], ["O", 0.6003, 0.3099, 0.645], ["O", 0.9318, 0.9147, 0.1112], ["Al", 0.4442, 0.993, 0.8221], ["O", 0.05, 0.9948, 0.7915], ["Al", 0.0565, 0.5774, 0.6399], ["O", 0.7979, 0.1293, 0.4477], ["O", 0.3636, 0.2221, 0.246], ["Al", 0.5432, 0.5914, 0.967], ["O", 0.7192, 0.1416, 0.7865], ["O", 0.0312, 0.7438, 0.3921], ["O", 0.7684, 0.2504, 0.2631], ["Al", 0.1856, 0.2641, 0.9202], ["Al", 0.4374, 0.1052, 0.2061], ["O", 0.3736, 0.1451, 0.4976], ["Al", 0.9128, 0.9361, 0.8415], ["Al", 0.5113, 0.8014, 0.1424], ["O", 0.0301, 0.2901, 0.8809], ["O", 0.3062, 0.9895, 0.89], ["O", 0.0378, 0.6814, 0.7229], ["O", 0.4521, 0.1111, 0.7202], ["Al", 0.455, 0.8395, 0.6579], ["O", 0.125, 0.1504, 0.0105], ["O", 0.2698, 0.3133, 0.0428], ["Al", 0.7522, 0.1314, 0.1746], ["Al", 0.4844, 0.5431, 0.1728], ["O", 0.4777, 0.7963, 0.2814], ["O", 0.8551, 0.8495, 0.7312], ["O", 0.1513, 0.9272, 0.0601], ["O", 0.025, 0.5314, 0.9182], ["Al", 0.2728, 0.4943, 0.3576], ["Al", 0.7498, 0.6187, 0.279], ["O", 0.1777, 0.6151, 0.5522], ["O", 0.2504, 0.3538, 0.4044], ["O", 0.9143, 0.1675, 0.1379], ["O", 0.9706, 0.3389, 0.3047], ["O", 0.7468, 0.9184, 0.876], ["Nb", 0.6818, 0.801, 0.7746], ["O", 0.9054, 0.071, 0.9071], ["Al", 0.9342, 0.7382, 0.7903], ["O", 0.1432, 0.5541, 0.3316], ["Al", 0.2973, 0.9694, 0.028], ["O", 0.5817, 0.0963, 0.1714], ["O", 0.0738, 0.4576, 0.7239], ["Nb", 0.8705, 0.2649, 0.4074], ["O", 0.4064, 0.5549, 0.8921], ["O", 0.8027, 0.7592, 0.2501], ["O", 0.7926, 0.6703, 0.8078], ["Nb", 0.0874, 0.5534, 0.0546], ["O", 0.5803, 0.5207, 0.7295], ["Al", 0.0159, 0.1442, 0.8273], ["O", 0.7812, 0.505, 0.6528], ["O", 0.5147, 0.6678, 0.0919], ["Al", 0.3284, 0.599, 0.5777], ["O", 0.7324, 0.0674, 0.0464], ["Al", 0.5816, 0.0012, 0.0571], ["O", 0.0258, 0.2198, 0.4767], ["O", 0.4032, 0.6998, 0.6625], ["O", 0.9685, 0.55, 0.5211], ["O", 0.5016, 0.3528, 0.4086], ["O", 0.6164, 0.7961, 0.6377], ["O", 0.5554, 0.0473, 0.9206], ["O", 0.4835, 0.4648, 0.0581], ["Al", 0.9781, 0.4161, 0.8346], ["Al", 0.3406, 0.4454, 0.9802], ["Al", 0.884, 0.7685, 0.3908], ["Al", 0.7941, 0.8862, 0.1782], ["O", 0.3887, 0.4944, 0.2699], ["Al", 0.2041, 0.0185, 0.7736], ["O", 0.3403, 0.0947, 0.092], ["O", 0.1976, 0.0694, 0.6244], ["Nb", 0.5854, 0.217, 0.7609], ["O", 0.8169, 0.5119, 0.2154], ["O", 0.0533, 0.695, 0.0921], ["O", 0.5692, 0.6942, 0.8503], ["Nb", 0.8693, 0.3766, 0.1834], ["Al", 0.2459, 0.1991, 0.1281], ["O", 0.0121, 0.4247, 0.1134], ["O", 0.4195, 0.9162, 0.5324], ["Al", 0.8074, 0.5253, 0.5106], ["O", 0.3951, 0.0107, 0.3067], ["O", 0.808, 0.38, 0.4696]]}, "run_times": ["r²SCAN and HSE06 on the channel's crystal in our DFT code (8 atoms): 26 s on 16 vCPUs (Intel Xeon).", "melt and quench of the insulator on the channel with PET-MAD, 10 runs (239 atoms): 558 to 2,643 s each on 16 vCPUs (AMD EPYC, Intel Xeon).", "r²SCAN relaxation of the stack in our DFT code, 10 runs (239 atoms): 148 to 268 s each on 16 vCPUs (Intel Xeon).", "melt, quench and vibrations of the glass with PET-MAD, on its energy's gradient, 6 runs (119 atoms): 3,544 to 3,651 s each on 4 vCPUs (AMD EPYC).", "r²SCAN relaxation of the glass in our DFT code, 6 runs (119 atoms): 102 to 471 s each on 16 vCPUs (AMD EPYC, Intel Xeon).", "levels of the glass in our DFT code, once with HSE06 and twice with dielectric-dependent PBE0, 6 runs (119 atoms): 171 to 263 s each on 16 vCPUs (AMD EPYC)."]}